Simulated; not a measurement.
{"formula": "RbSnO(AsO4)", "space_group": "Pna2_1", "property": "orbital make-up of the electronic states", "method": {"name": "r²SCAN, with Löwdin's projections of the states", "program": "our DFT code", "known_error": "In our tests on 61 crystals, our DFT code and VASP agreed within 0.05 eV on a centre and 1 point on a share nine times in ten, but another choice of orbitals often changes a share by 10 to 60% of itself, and typically moves a centre by 0.1 eV, or by 0.3 for an early metal's d and 0.7 for a metal's p."}, "notes": ["Our DFT code projects the states on free atoms' orbitals, made orthogonal by Löwdin's method, and our own script averages over energy, so counts and shares are approximate.", "A shell's centre is the mean energy of the middle 80% of its filled states, over all its element's atoms, and its marks are the means around their 10% and 90% points. Its count includes its share of the bonds, so a formally empty shell has one too.", "What a shell has below the lowest energy that is counted, as in the 2s bands of N, O and F, is left out, so its count can be short.", "Energies are from the valence-band top, and states are counted down to −12 eV, or −17 for Rb 4p, Sn 5s and As 4s. A shell may have gaps between its marks, so its centre is a mean and needn't be a level. Weight in a distant band can pull a mark far out, and the centre too.", "The shares of the highest filled and the lowest empty state are means over any states that are degenerate with them. Those within 0.3 eV can differ, since a flatter band nearby can outweigh that state.", "These states are calculated without spin–orbit coupling, which would split Rb 4p and Sn 5p.", "The remaining notes are on the crystal's structure and ground state.", "The gap in r²SCAN is typically 20 to 30% too narrow, by our tests."], "caution": "Some of these results are doubtful; see the notes after them.", "values": {"filled_shells": {"Rb 4p": {"electrons_per_atom": 6.0, "centre_eV": -8.41, "lower_mark_eV": -8.6, "upper_mark_eV": -8.2}, "Sn 5s": {"electrons_per_atom": 0.7, "centre_eV": -6.76, "lower_mark_eV": -12.1, "upper_mark_eV": -3.7}, "Sn 5p": {"electrons_per_atom": 0.9, "centre_eV": -4.09, "lower_mark_eV": -7.4, "upper_mark_eV": -1.7}, "As 4s": {"electrons_per_atom": 0.5, "centre_eV": -8.8, "lower_mark_eV": -9.5, "upper_mark_eV": -6.8}, "As 4p": {"electrons_per_atom": 1.2, "centre_eV": -4.84, "lower_mark_eV": -6.5, "upper_mark_eV": -3.0}, "O 2p": {"electrons_per_atom": 5.0, "centre_eV": -2.31, "lower_mark_eV": -6.0, "upper_mark_eV": -0.5}}, "shares_within_0.3_eV_of_the_valence_band_top_percent": {"O 2p": 96, "Sn 5p": 1, "the rest": 2}, "shares_within_0.3_eV_of_the_conduction_band_bottom_percent": {"Sn 5s": 23, "O 2p": 21, "As 4s": 12, "Sn 5p": 1, "the rest": 44}, "shares_of_the_highest_filled_state_percent": {"O 2p": 97, "the rest": 2}, "shares_of_the_lowest_empty_state_percent": {"Sn 5s": 23, "O 2p": 18, "As 4s": 11, "the rest": 47}}, "structure": {"cell": {"a": 13.639, "b": 6.812, "c": 10.98}, "sites": [["Rb", "4a", 0.1116, 0.1889, 0], ["Rb", "4a", 0.122, 0.7788, 0.2544], ["Sn", "4a", 0.1257, 0.4996, 0.5629], ["Sn", "4a", 0.2492, 0.7541, 0.8122], ["As", "4a", 0.0019, 0.6674, 0.8142], ["As", "4a", 0.1764, 0.0029, 0.5609], ["O", "4a", 0.0114, 0.4887, 0.4329], ["O", "4a", 0.0127, 0.5241, 0.6885], ["O", "4a", 0.0974, 0.1897, 0.2908], ["O", "4a", 0.0987, 0.8169, 0.8367], ["O", "4a", 0.103, 0.1964, 0.5895], ["O", "4a", 0.1034, 0.8079, 0.5325], ["O", "4a", 0.222, 0.4689, 0.4284], ["O", "4a", 0.2293, 0.5475, 0.6863], ["O", "4a", 0.2444, 0.467, 0.1768], ["O", "4a", 0.248, 0.5307, 0.9399]], "relaxed_in": "r²SCAN", "starting_structure": "a calculated one from the Materials Project"}, "ground_state": {"method": "r²SCAN", "program": "our DFT code", "energy_above_hull_meV_per_atom": 0, "magnetic_order": "none"}, "notes_on_the_results": {"notes": ["The highest energy at which Rb 4p holds most of the states is −8.13 eV, with no empty range between that and the next filled states.", "The rest of the states lies in shells that aren't named, such as most elements' outer s, or in no orbital, as between the atoms. At the conduction-band bottom it is so large that the named shells are a poor description. Most metals' empty p shells aren't projected on, so their neighbours' counts and shares take in part of that weight."]}, "run_times": {"this_property": ["Our DFT code, r²SCAN single point with density of states (64 atoms, 36 k-points, 160-point k-mesh for the density of states): 13 min on 16 vCPUs (Intel Xeon)."]}}